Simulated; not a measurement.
{"material": "amorphous Si₆₇La₃₃ oxynitride with 39% N", "nominal_atomic_percent": {"La": 13.01, "N": 23.62, "O": 36.94, "Si": 26.42}, "how_its_cells_were_made": "The learned potential PET-MAD-S 1.6 cooled 6 melts of about 100 atoms (starting temperature 3700 to 4300 K) at 81 to 94 K/ps, with its pressure corrected to DFT's, to 45% of their starting temperature, and then to 300 K in a few ps. VASP, in r²SCAN+rVV10 without spin, then relaxed each glass's atoms and volume at 0 K. Springs kept the hot anions from pairing. So fast a quench leaves more disorder than a real glass has, and the composition may really crystallise or unmix.", "cell": "Number 5 of 6. One cell's values scatter about the glass's.", "atoms_in_the_cell": {"La": 13, "N": 23, "O": 37, "Si": 26}, "structure": {"method": "A learned potential's quench, last relaxed in r²SCAN+rVV10 by our DFT code.", "cubic_cell_side_angstrom": 11.138, "positions_angstrom": {"La": [[3.54, 3.32, 1.37], [0.4, 1.67, 6.66], [6.44, 5.37, 3.06], [3.55, 4.76, 5.54], [8.66, 2.99, 4.69], [1.33, 10.25, 3.94], [0.76, 6.2, 10.13], [10.57, 9.87, 0.09], [8.69, 3.8, 8.06], [8.52, 8.32, 7.33], [6.38, 9.38, 1.52], [3.22, 7.09, 2.67], [1.7, 9.45, 7.88]], "N": [[10.73, 4.09, 9.74], [3.25, 0.38, 2.96], [4.69, 1.27, 5.25], [8.24, 3.11, 10.48], [7.19, 1.85, 6.57], [9.9, 7.09, 2.93], [3.64, 9.35, 1.15], [1.34, 5.74, 5.91], [4.51, 9.89, 9.6], [4.1, 0.9, 0.25], [10.39, 3.63, 6.38], [1.79, 2.67, 8.53], [4.42, 7.46, 10.2], [1.15, 5.71, 1.88], [8.17, 1.04, 3.45], [3.36, 9.89, 5.8], [5.67, 10.27, 3.57], [4.55, 3.1, 7.3], [7.69, 10.1, 5.7], [7.43, 8.25, 3.5], [10.5, 0.52, 1.9], [10.79, 4.62, 3.92], [1.26, 2.81, 2.15]], "O": [[8.88, 0.42, 10.29], [8.11, 10.75, 8.04], [1.19, 8.29, 2.79], [8.26, 6.07, 8.5], [0.38, 7.36, 7.94], [3.11, 0.74, 7.45], [10.11, 3.94, 1.38], [5.38, 7.15, 1.61], [5.52, 1.77, 2.78], [8.27, 5.4, 4.49], [10.05, 6.83, 5.67], [5.57, 10.91, 7.25], [0.51, 1.84, 10.85], [2.07, 4.13, 10.72], [0.01, 7.71, 0.57], [5.01, 4.96, 0.39], [5.76, 8.35, 5.58], [9.75, 1.67, 8.11], [6.35, 1.04, 9.75], [9.82, 9.77, 3.63], [2.0, 8.72, 10.06], [9.09, 8.17, 9.76], [7.43, 3.4, 2.45], [5.98, 3.82, 5.15], [1.6, 0.07, 1.03], [6.54, 8.25, 8.4], [3.99, 8.03, 7.55], [9.24, 5.74, 10.95], [10.62, 0.82, 4.63], [7.19, 1.03, 0.97], [3.57, 7.21, 4.99], [4.06, 4.93, 3.23], [10.71, 10.44, 8.66], [6.94, 6.79, 10.79], [0.87, 8.62, 5.83], [1.72, 3.23, 5.36], [8.75, 9.11, 1.38]], "Si": [[0.49, 4.34, 5.45], [5.41, 6.47, 0.09], [5.04, 8.37, 8.81], [0.33, 4.23, 2.31], [9.74, 6.0, 4.23], [7.13, 1.81, 2.41], [3.49, 8.86, 10.7], [1.0, 3.14, 9.96], [4.23, 0.07, 6.37], [7.7, 1.56, 10.66], [3.25, 2.33, 7.93], [4.77, 0.57, 3.66], [8.36, 6.75, 9.99], [4.97, 0.29, 10.15], [0.62, 1.46, 1.33], [8.96, 8.55, 2.91], [3.21, 11.01, 1.35], [4.18, 8.4, 5.9], [0.24, 7.13, 2.07], [9.4, 0.27, 8.75], [9.54, 4.09, 10.99], [7.15, 0.14, 6.76], [0.46, 7.1, 6.31], [9.67, 0.3, 3.35], [6.68, 9.35, 4.59], [5.68, 2.5, 6.08]]}}, "density": {"method": "The volume that VASP's r²SCAN+rVV10 gave after the learned potential's quench.", "known_error": "It was 4% from the measured density (root mean square) in 45 oxide glasses and dense films.", "g_per_cm3": 4.15}, "thermal_conductivity": {"method": "Calculated by the harmonic theory of Allen and Feldman, in r²SCAN+rVV10 without spin, by our plane-wave PAW DFT code. That relaxed the cell's atoms again at its volume, to 0.003 eV/Å, and found its force constants by perturbation theory, at 500 eV and Γ. They were interpolated to 4×4×4 wavevectors, with the long-ranged forces of the Born charges. A mode's diffusivity sums its couplings to the others by the heat flux, and we gave that sum's delta function a Gaussian's standard deviation of 1.4 meV, which is four spacings of the lower half of the modes. The modes have Bose–Einstein statistics, and the structure is frozen at every temperature. Anharmonicity, the long free paths of sound waves, any electrons' heat and a film's interfaces are left out.", "known_error": "It usually reads low, and it failed its check on films. For about 55 bulk oxide glasses at room temperature, it gave a median 0.8 of the measured value, and 0.65 to 1.1 for eight in ten. About a quarter of those were measured as diffusivities, which we multiplied by our own heat capacities. For 19 oxide and nitride films the median was 0.8 too, but that range was 0.5 to 1.6, and it predicted the changes between one laboratory's films no better than assuming none. In–Zn and In–Ga–Zn oxides read 0.45 to 0.75, and no oxide of Hf or Zr could be checked. Other temperatures are nearly unchecked, and the cold values can be much lower still, as Si₃N₄'s was at 100 K.", "at_300_k_w_per_m_k": 0.678, "along_x_y_and_z_at_300_k_w_per_m_k": [0.672, 0.689, 0.674], "by_temperature_w_per_m_k": {"100 K": 0.329, "150 K": 0.459, "200 K": 0.555, "250 K": 0.626, "300 K": 0.678, "400 K": 0.75, "500 K": 0.793, "600 K": 0.821}}, "dielectric_response": {"method": "Perturbation theory in r²SCAN+rVV10 by our DFT code, on a shifted 2×2×2 mesh, with the ions' part from the harmonic modes at Γ. One soft mode can dominate that part in a cell.", "known_error": "These weren't themselves checked against measurements. In 356 oxide cells both constants were a median 2% above those of a method in VASP, whose static constant erred by about 25% against measured oxides. That one was 1.6 to 1.8 times too high for five of nine films with much La or Zr, and only 0.4 to 0.6 of the four highest measured constants, those of Nb₂O₅, SrTa₂O₆, LaLuO₃ and a bismuth borate.", "electronic_dielectric_constant": 3.69, "static_dielectric_constant": 11.9, "mean_born_charges_e": {"La": 4.0, "N": -2.39, "O": -2.13, "Si": 3.14}}, "run_times": ["r²SCAN+rVV10 relaxation, perturbation theory with a field and Allen–Feldman sums in our DFT code (99 atoms): 443 s on 16 vCPUs (AMD EPYC)."]}